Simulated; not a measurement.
{"formula": "Rb2AgH3", "space_group": "Fmmm", "property": "orbital make-up of the electronic states", "method": {"name": "r²SCAN+rVV10, with Löwdin's projections of the states", "program": "our DFT code", "known_error": "In our tests on 61 crystals, our DFT code and VASP agreed within 0.05 eV on a centre and 1 point on a share nine times in ten, but another choice of orbitals often changes a share by 10 to 60% of itself, and typically moves a centre by 0.1 eV, or by 0.3 for an early metal's d and 0.7 for a metal's p."}, "notes": ["Our DFT code projects the states on free atoms' orbitals, made orthogonal by Löwdin's method, and our own script averages over energy, so counts and shares are approximate.", "A shell's centre is the mean energy of the middle 80% of its filled states, over all its element's atoms, and its marks are the means around their 10% and 90% points. Its count includes its share of the bonds, so a formally empty shell has one too.", "Energies are from the valence-band top, and states are counted down to −12 eV, or −17 for Rb 4p. A shell may have gaps between its marks, so its centre is a mean and needn't be a level. Weight in a distant band can pull a mark far out, and the centre too.", "The shares of the highest filled and the lowest empty state are means over any states that are degenerate with them. Those within 0.3 eV can differ, since a flatter band nearby can outweigh that state.", "These states are calculated without spin–orbit coupling, which would split Rb 4p.", "The remaining notes are on the crystal's structure and ground state.", "The gap in r²SCAN+rVV10 is typically 20 to 30% too narrow, by our tests."], "caution": "Some of these results are doubtful; see the notes after them.", "values": {"filled_shells": {"Rb 4p": {"electrons_per_atom": 6.0, "centre_eV": -11.11, "lower_mark_eV": -11.3, "upper_mark_eV": -10.9}, "Ag 4d": {"electrons_per_atom": 9.9, "centre_eV": -3.45, "lower_mark_eV": -4.4, "upper_mark_eV": -1.7}, "H 1s": {"electrons_per_atom": 1.5, "centre_eV": -2.09, "lower_mark_eV": -4.5, "upper_mark_eV": -0.3}}, "shares_within_0.3_eV_of_the_valence_band_top_percent": {"H 1s": 66, "Ag 4d": 23, "the rest": 11}, "shares_within_0.3_eV_of_the_conduction_band_bottom_percent": {"H 1s": 2, "the rest": 98}, "shares_of_the_highest_filled_state_percent": {"H 1s": 71, "Ag 4d": 23, "the rest": 7}, "shares_of_the_lowest_empty_state_percent": {"the rest": 100}}, "structure": {"cell": {"a": 7.921, "b": 11.763, "c": 13.28}, "sites": [["Rb", "8f", 0.25, 0.25, 0.25], ["Rb", "8g", 0.2368, 0, 0], ["Ag", "8i", 0, 0, 0.2214], ["H", "8i", 0, 0, 0.3517], ["H", "16m", 0, 0.1226, 0.1383]], "relaxed_in": "r²SCAN+rVV10", "starting_structure": "a calculated one from the Alexandria database"}, "ground_state": {"method": "r²SCAN+rVV10", "program": "our DFT code", "energy_above_hull_meV_per_atom": 57, "magnetic_order": "none"}, "notes_on_the_results": {"notes": ["The highest energy at which Rb 4p holds most of the states is −10.71 eV, and the next band begins 5.90 eV above that.", "The rest of the states lies in shells that aren't named, such as most elements' outer s, or in no orbital, as between the atoms. At the conduction-band bottom it is so large that the named shells are a poor description. Most metals' empty p shells aren't projected on, so their neighbours' counts and shares take in part of that weight."]}, "run_times": {"this_property": ["Our DFT code, r²SCAN+rVV10 single point with density of states (12 atoms, 5×5×5 k-mesh, 10×10×10 k-mesh for the density of states): 18 s on 16 vCPUs (AMD EPYC)."]}}